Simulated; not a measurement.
{"formula": "Zn2SiO4", "space_group": "I-42d", "property": "core-level shift in X-ray photoemission", "of": {"line": "Zn 2p", "reference": "zinc, in space group 194"}, "method": {"name": "r²SCAN without spin–orbit coupling, with a core electron taken out of one atom in a supercell of 56 atoms, and the valence electrons relaxed (ΔSCF). Our own script subtracts the reference crystal's result", "program": "VASP 6.6.1, with our DFT code and pydefect 0.10.1 for a charged supercell's images", "known_error": "In our tests on 16 lines of oxides with a gap, 11 shifts were 0.4 to 1.5 eV above the measured ones, by 1.1 on average, and the others, which were Ti's and those of the narrow-gap Bi₂O₂Se, were up to 0.8 below them."}, "notes": ["The hole leaves the supercell charged. The screening part includes a correction of +0.75 eV for its periodic images, with the electrons' permittivity of 3.2 that our DFT code gives in r²SCAN.", "Counted from the valence band's top, as the known error's measurements of such crystals are too, a shift tells as much of that top as of the atom's charge. Counted from the Fermi level, as most spectra are, the line would lie higher by up to that top's real distance from the conduction band. The top is r²SCAN's, whose error differs between kinds of state, so a small shift between two crystals with unlike tops may be the functional's.", "A positive shift is a higher binding energy than the reference's. The initial-state part is from the level's depth in the ground state, and the screening part is positive where the hole is screened less well than in the reference. Satellites, vibrations and surfaces are left out.", "The level's depth is from the crystal's own cell, and the screening part from two runs of the supercell with the same settings, with the hole and without. There the hole's atom is a species of its own, and the others may have softer PAW files.", "The reference was calculated at its measured structure.", "The remaining notes are on the crystal's structure and ground state.", "The measured crystal that matches it was made under high pressure, and may be only metastable at normal pressure.", "A real form can lie above another if it is made at high pressure or temperature. DFT can also misrank two forms, as r²SCAN puts rutile above anatase, and hcp Co above bcc.", "The gap in r²SCAN is typically 20 to 30% too narrow, by our tests."], "caution": "The crystal's structure or ground state is in some doubt; see the notes after the results.", "structure": {"cell": {"a": 7.013, "c": 6.442}, "sites": [["Zn", "8d", 0.3438, 0.25, 0.125], ["Si", "4a", 0, 0, 0], ["O", "16e", 0.0151, 0.693, 0.3921]], "relaxed_in": "r²SCAN", "starting_structure": "a measured one from the Crystallography Open Database"}, "values": {"binding_energy_from_the_valence_band_top_eV": 1019.75, "binding_energy_shift_eV": -2.05, "initial_state_part_eV": -4.51, "screening_part_eV": 2.46, "counted_from": "the valence band's top", "reference_counted_from": "the Fermi level"}, "ground_state": {"method": "r²SCAN", "program": "our DFT code", "energy_above_hull_meV_per_atom": 15, "magnetic_order": "none"}, "notes_on_the_results": {"notes": ["The remaining notes are on the crystal's structure and ground state.", "The crystal lies 15 meV per atom above another structure of this formula, a measured one (COD 9007627) in space group R-3."]}, "run_times": {"this_property": ["Our DFT code, r²SCAN DFPT permittivity and Born charges with their ground state (14 atoms, 4×4×4 k-mesh, 4×4×4 k-mesh for the field's response in a reduced basis): 62 s on 16 vCPUs (Intel Xeon).", "pydefect, image-charge correction: 2 s on 4 vCPUs (AMD EPYC).", "Its runs, timed or not, include those on its reference."]}}